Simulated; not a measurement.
{"formula": "Y6Sb2AsSe3", "space_group": "C2/m", "property": "electric field gradients and quadrupole couplings", "method": {"name": "r²SCAN+rVV10", "program": "dft", "known_error": "In our tests on 74 crystals, 83 quadrupole couplings of various elements lay typically 10% from the measured ones, and within 25% four times in five, though small ones can be far off."}, "notes": ["The gradients are for atoms at rest. Vzz is the tensor's principal value of largest size. A coupling is the size of eQVzz/h, for the isotope's tabulated quadrupole moment Q (Stone, IAEA, INDC(NDS)-0833, 2021). A site's number counts its element's sites in the structure's order.", "Spin–orbit coupling is left out, which can move the gradients at and beside Sb. In our tests it moved some heavy elements' by next to nothing, and Bi's in Bi₂Se₃ by over half."], "caution": "Some of these results are doubtful; see the notes after them.", "structure": {"cell": {"a": 18.203, "b": 4.175, "c": 8.349, "beta": 102.81}, "sites": [["Y", "4i", 0.1605, 0, 0.0732], ["Y", "4i", 0.1622, 0, 0.59], ["Y", "4i", 0.4977, 0, 0.2371], ["Sb", "4i", 0.3328, 0, 0.6657], ["As", "2a", 0, 0, 0], ["Se", "2c", 0, 0, 0.5], ["Se", "4i", 0.3315, 0, 0.1646]], "relaxed_in": "r²SCAN+rVV10", "starting_structure": "a calculated one from the Alexandria database"}, "values": {"sites": {"Y1": {"Vzz_1e21_V_per_m2": 1.52, "asymmetry": 0.19}, "Y2": {"Vzz_1e21_V_per_m2": 0.41, "asymmetry": 0.08}, "Y3": {"Vzz_1e21_V_per_m2": -1.0, "asymmetry": 0.85}, "Sb": {"Vzz_1e21_V_per_m2": 1.73, "asymmetry": 0.47, "isotope": "121Sb", "quadrupole_coupling_size_MHz": 22.7, "highest_NQR_line_MHz": 6.56}, "As": {"Vzz_1e21_V_per_m2": 1.78, "asymmetry": 0.79, "Vzz_axis": "at 61° to its shortest bond (to Y)", "isotope": "75As", "quadrupole_coupling_size_MHz": 13.4, "highest_NQR_line_MHz": 7.35}, "Se1": {"Vzz_1e21_V_per_m2": -4.17, "asymmetry": 0.05}, "Se2": {"Vzz_1e21_V_per_m2": -2.92, "asymmetry": 0.57}}}, "ground_state": {"method": "r²SCAN+rVV10", "program": "dft", "energy_above_hull_meV_per_atom": 19, "magnetic_order": "none"}, "notes_on_the_results": {"notes": ["At As, a coarser mesh of k-points changes the gradient by 5%.", "By Löwdin's projections, As's p orbital along the axis of Vzz holds 1.35 electrons, and the two across it 1.35 each on average. These counts move charge from anions to cations, so they compare only between sites with like neighbours, and to about 0.03 electron. In our tests an imbalance of under 0.2 electron followed the gradient poorly.", "At Y1, Y2, Y3, Sb, Se1 and Se2, a coarser mesh of k-points may change the gradient by up to a quarter, or by 0.04 × 10²¹ V/m² where it is small.", "Where the asymmetry is near 1, Vzz's sign and axis say little."]}, "run_times": {"this_property": ["r²SCAN+rVV10 single point with electric field gradients, 2 runs (12 atoms): 14 s (288 k-points) and 24 s (648 k-points) on 16 vCPUs (AMD EPYC).", "r²SCAN+rVV10 single point (12 atoms, 288 k-points): 25 s on 16 vCPUs (AMD EPYC).", "Together these used 17 vCPU-minutes."]}}